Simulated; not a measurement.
{"formula": "Ti2Ta2NbC5", "space_group": "R3m", "property": "optical response and colour of a metal", "method": {"name": "r²SCAN", "program": "dft", "known_error": "In our tests on 21 metals, its reflectance near 633 nm missed the measured one by 4 percentage points in the median, but by 19 to 28 in copper, TiN and AuAl₂, and in an earlier test by 38 in VN."}, "notes": ["The spectrum is that of independent particles, without local fields or spin–orbit coupling. The free electrons' damping isn't calculated, but taken as 0.1 eV. The transitions between bands are smeared by 0.1 eV, and their lifetimes, which would smooth peaks and dips, are left out.", "A reflectance is a flat surface's at normal incidence, and the colour is that of its mirror reflection in daylight. They and ε are means over polarisations. The film is free-standing and has that mean ε, and the sunlight is AM1.5G. The sphere is far smaller than the wavelength, and a value for a range is a mean over photon energy. The dip is the lowest clear local minimum from 390 to 750 nm, and its place is only rough.", "The lowest plasmon is taken as the first energy at which ε₁ rises through zero with an ε₂ under 2, or under 5 if that zero is sharp. The strongest peak of energy loss can lie far higher. Over 8 eV ε₁ often grazes zero, so the plasmon can be many eV wide, and another zero could have counted. Its energy hasn't been tested against measurement."], "structure": {"cell": {"a": 3.126, "c": 38.201}, "sites": [["Ti", "3a", 0, 0, 0], ["Ti", "3a", 0, 0, 0.3974], ["Ta", "3a", 0, 0, 0.1986], ["Ta", "3a", 0, 0, 0.6002], ["Nb", "3a", 0, 0, 0.7972], ["C", "3a", 0, 0, 0.0968], ["C", "3a", 0, 0, 0.3], ["C", "3a", 0, 0, 0.4985], ["C", "3a", 0, 0, 0.6985], ["C", "3a", 0, 0, 0.8994]], "relaxed_in": "r²SCAN", "starting_structure": "a calculated one from the Materials Project"}, "values": {"unscreened_plasma_energy_of_free_electrons_eV": 5.59, "least_unscreened_plasma_energy_over_polarisations_eV": 5.44, "polarisation_of_plasmon_and_onset": "none, as they are those of the mean ε", "lowest_plasmon_eV": 23.19, "interband_onset_eV": null, "reflectance_percent": {"450 nm": 38, "550 nm": 35, "633 nm": 38, "650 nm": 40}, "permittivity_at_633_nm": {"ε1": 1.4, "ε2": 9.4}, "dip_in_reflectance": {"wavelength_nm": 550, "reflectance_percent": 35}, "interband_ε2": {"0.5 eV": 78, "0.75 eV": 26, "1 eV": 16, "1.25 eV": 11, "1.5 eV": 9.7, "2 eV": 9.0, "3 eV": 12, "5 eV": 11}, "colour_CIELAB": {"L*": 66, "a*": 4, "b*": -3, "C*": 5}, "sunlight_absorbed_by_an_opaque_piece_percent": 44, "daylight_through_a_10_nm_film_percent": 42, "width_of_hyperbolic_range_eV": 0.0, "absorption_of_a_small_sphere_in_water_um2_per_um3": {"400 to 700 nm": 15, "700 to 1350 nm": 9.2}, "mean_interband_ε2_from_800_to_2500_nm": 22}, "ground_state": {"method": "r²SCAN", "program": "dft", "energy_above_hull_meV_per_atom": 40, "magnetic_order": "none"}, "notes_on_the_results": {"notes": ["The free electrons' plasma energy is 5.59 eV (5.7 across c and 5.4 along c). The mean ε₁ first rises through zero at 1.85 eV, but with an ε₂ of 9.5 that is too damped to count as a plasmon. The lowest zero that is sharp, or has little loss, is the plasmon at 23.19 eV.", "Up to 8 eV, the mean ε₂ of the transitions between bands has a local peak of 18 at 3.6 eV. It is already over 1 at 0.3 eV, the lowest energy that is looked at, so no onset is given. A clear window, in which it stays under 1 just above the plasmon, is looked for only where the plasmon lies under 5 eV.", "At 633 nm, depending on the polarisation, it reflects 40% across c and 35% along c, a contrast of 5 points.", "Between 0.5 and 5 eV, a small sphere of it in water absorbs with its most prominent peak at 1.75 eV, where its cross-section for each volume is 19 μm² per μm³ and ε is −2.2 + 7.5i for the polarisation that absorbs most. By 5 eV that cross-section has risen further, to 41. The sphere's plasmon needs ε₁ near −3.5 and a small ε₂.", "From 6.08 eV to 6.14 eV, ε₁ is negative for one polarisation and positive for another. But to count as hyperbolic it has to be larger in size than ε₂ in both, and no such range is 0.05 eV wide. Within that stretch it comes nearest at 6.11 eV, where ε is −0.09 + 10i across c and 0.07 + 10i along c."]}, "run_times": {"this_property": ["r²SCAN single point with independent-particle optics (10 atoms, 675 k-points, 105 bands, k·p interpolation between the k-points): 92 s on 4 vCPUs (AMD EPYC)."]}}